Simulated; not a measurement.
{"formula": "ScTiNi14", "space_group": "P4/mmm", "property": "relaxed structure and formation energy", "method": {"name": "r²SCAN", "program": "dft", "known_error": "On magnetic metals in our tests, it missed measured formation enthalpies by 0.08 eV per atom and volumes by 2% on average. Its competing phases and elements may have used any of our builds. Put on one zero, their energies agreed within 0.13 meV per atom in nine of ten, but about one magnetic run in fifty ended in another state."}, "notes": ["A learned potential took the relaxation's first steps, and DFT finished it. No distortion of lower symmetry was looked for, except any that an order of spins or orbitals brings, so the crystal may be unstable against one.", "The hull is built from a list of measured and predicted phases of these elements, in the same method. Most of those were relaxed by a learned potential and then loosely by DFT, which in a few left the potential's cell as it was.", "In our tests the cohesive energies of 22 transition metals missed by 0.4 eV per atom on average, and a compound carries its elements' errors in proportion.", "The states at the Fermi level are averaged over about 0.1 eV.", "A label such as Ni1 counts that element's sites, in the structure's order.", "The formation energy is relative to hcp Sc (ferromagnetic in r²SCAN, unlike the real metal; the moments lower that metal by about 40 meV per Sc atom), ω-Ti (lower in r²SCAN than its usual form) and ferromagnetic fcc Ni.", "Our list of phases has no other structure of this formula, so none was compared.", "r²SCAN can give a metal moments that are too large, or that the real one lacks, and can choose the wrong order."], "structure": {"cell": {"a": 5.027, "c": 7.114}, "sites": [["Sc", "1a", 0, 0, 0], ["Ti", "1c", 0.5, 0.5, 0], ["Ni", "1b", 0, 0, 0.5], ["Ni", "1d", 0.5, 0.5, 0.5], ["Ni", "2e", 0, 0.5, 0.5], ["Ni", "2f", 0, 0.5, 0], ["Ni", "8r", 0.2535, 0.2535, 0.262]], "relaxed_in": "r²SCAN", "before_relaxation": {"source": "a calculated one from the Alexandria database", "space_group": "P4/mmm", "cell": {"a": 5.084, "c": 7.171}, "sites": [["Sc", "1a", 0, 0, 0], ["Ti", "1c", 0.5, 0.5, 0], ["Ni", "1b", 0, 0, 0.5], ["Ni", "1d", 0.5, 0.5, 0.5], ["Ni", "2e", 0, 0.5, 0.5], ["Ni", "2f", 0, 0.5, 0], ["Ni", "8r", 0.2538, 0.2538, 0.2607]]}}, "values": {"formation_energy_eV_per_atom": -0.164, "energy_above_hull_meV_per_atom": 55, "cohesive_energy_eV_per_atom": 4.78, "band_gap_eV": 0.0, "states_at_fermi_level_per_eV_per_atom": 1.07, "unenhanced_sommerfeld_coefficient_mJ_per_K2_per_mol_of_atoms": 2.52, "density_g_per_cm3": 8.45, "volume_Å3_per_atom": 11.23, "magnetic_order": "ferromagnetic", "kind_of_order_is_decided_in_this_method": true, "net_moment_μB_per_formula_unit": 7.07, "dimensions_of_bonding": 3, "is_polar": false, "nearest_neighbours_Å": {"Ni–Ni": 2.44, "Sc–Ni": 2.51, "Ti–Ni": 2.51}, "neighbours": {"Sc": "12 Ni (4 at 2.51 and 8 at 2.59 Å) [cuboctahedron]", "Ti": "12 Ni (4 at 2.51 and 8 at 2.56 Å) [cuboctahedron]", "Ni1, Ni2 and Ni3": "12 Ni at 2.44 to 2.51 Å [cuboctahedron]", "Ni4": "2 Sc at 2.51 Å, 2 Ti at 2.51 Å and 8 Ni at 2.58 Å [cuboctahedron]", "Ni5": "10 Ni at 2.44 to 2.58 Å, 1 Ti at 2.56 Å and 1 Sc at 2.59 Å [cuboctahedron]"}, "shortest_distances_of_other_pairs_Å": {"Sc–Ti": 3.55}, "lowest_mixture_of_other_formulas": [{"formula": "Ni", "share_of_atoms": 0.438}, {"formula": "ScNi4", "space_group": "C2/m", "share_of_atoms": 0.312, "formation_energy_eV_per_atom": -0.329, "structure_is_by_analogy": true}, {"formula": "TiNi3", "space_group": "P6_3/mmc", "share_of_atoms": 0.25, "formation_energy_eV_per_atom": -0.465, "structure_is_from": "the Materials Project"}], "energy_above_that_mixture_meV_per_atom": 55}, "run_times": {"relaxation_and_ground_state": ["The learned potential PET-OMat, first guess at the structure, which DFT may not use (16 atoms): 9 s on 4 vCPUs (Intel Xeon).", "r²SCAN single point, 10 runs (16 atoms): from 24 s (256 k-points, light settings) to 75 s (256 k-points, spin-polarised, light settings) on 4 vCPUs (Intel Xeon), summing to 10 min.", "r²SCAN single point, 12 runs (spin-polarised): from 18 s to 1.9 min (both of those: 32 atoms, 128 k-points, light settings) on 16 vCPUs, summing to 12 min.", "r²SCAN relaxation, 2 runs (spin-polarised, 4 steps): 31 s (16 atoms, 216 k-points) and 1.7 min (32 atoms, 128 k-points) on 16 vCPUs (Intel Xeon).", "r²SCAN single point, with its SCF unconverged (16 atoms, 256 k-points, spin-polarised, light settings): 20 min on 4 vCPUs (Intel Xeon).", "r²SCAN single point (16 atoms, 256 k-points, spin-polarised, light settings): 2.0 min on 16 vCPUs (AMD EPYC).", "r²SCAN single point with band energies (16 atoms, 1,176 k-points, bands at 144 k-points, spin-polarised): 58 s on 16 vCPUs (AMD EPYC).", "Together these used 6.5 vCPU-hours."]}}